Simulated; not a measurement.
{"step": "cyclo[CH2CH2CH2CHCH2CH2CHCH]* → cod* + H*", "abbreviations": {"cod": "1,5-cyclooctadiene, C8H12"}, "face": "Ir(111)", "about": "Part of a network of reactions for the thermal atomic layer deposition of Ir on itself. The slab was cut from the crystal at rev-vdW-DF2's lattice (a = 3.859 Å), and is 11.1 Å thick, with its lowest 67% of atoms held. In rev-vdW-DF2's tests of this slab with Cl, CO and an adatom, a finer k-mesh than the energies' moved an energy of adsorption by up to 0.02 eV (1.0%), a wider cell (where the site was the same) by 0.05 eV (2.3%), and more held layers by 0.06 eV (2.9%), where the percentages are of those energies' mean size.", "method": "Plane-wave PAW DFT in our DFT code. rev-vdW-DF2 made the structures and vibrations, from starts that learned potentials proposed, and r²SCAN+rVV10, optB88-vdW and RPBE are single points on those structures. optB88-vdW is close kin to rev-vdW-DF2, so their agreement shows little, and RPBE has no dispersion, so it binds large fragments too weakly. A star marks what is adsorbed. Each fragment is alone in its cell on a clean face, where a film that grows is crowded and rough. Energies are electronic, with no zero-point energy unless they say so. The slab is Ir96, with its lowest 64 atoms held, in a cell of 1.03 nm² by 30 Å, with a dipole correction. Its k-mesh is 2×2 shifted for structures and 3×3 shifted for energies, which are extrapolated from a Gaussian smearing of 0.2 eV. Each energy had a search for lower electronic states. rev-vdW-DF2's also tested for a magnet, and the other methods have spin only where it found one. Wavenumbers are with the slab held still, so by the reduced mass the stretch of a bond to one of its atoms is too low, by up to about half where that atom is much the lighter. Reactants and products are each at their lowest found, and apart, from runs that aren't among those timed here. Atoms count as bonded within 1.22 times the sum of their covalent radii plus 0.1 Å, and hollows of different stacking aren't told apart.", "search": "The learned potential PET-MAD began 18 scans and 40 guesses with the bonds half made, and refined the lowest, which it also tried at 24 other places. DFT tried 2 of the lowest paths, and a lower one may exist. Moves between sites and conformers are taken to be faster than the step. One calculator jumped between all these structures, which is the likely cause of any warning on its trajectory's energy.", "known_errors": ["Against 15 barriers of small molecules on Ru, Rh, Ir and NiAl, derived from measurements (three are those of functionals that match molecular beams, one of them RPBE), the mean absolute error was 0.41 eV (46% of the mean size) in rev-vdW-DF2, 0.50 (55%) in r²SCAN+rVV10, 0.35 (39%) in optB88-vdW and 0.16 (18%) in RPBE. On average rev-vdW-DF2 put the 7 from the gas 0.56 eV (77%) too low, the 5 splittings on the surface 0.29 eV (31%) too low and the 3 recombinations 0.28 eV (22%) too high. In rev-vdW-DF2, 29 differences between them of over 0.2 eV (0.87 on average) were 58% off, and 86% had the right sign. So rev-vdW-DF2 missed our pass mark (0.2 eV and 25%, with differences under 50% off and 85% right in sign). RPBE met it. Trends between faces are barely tested. No measured case had a halogen, a precursor or a large ligand, or was on Mo or a silicide.", "A random 162 steps were searched again on PET-MAD alone, about three times as hard and from another seed. In rev-vdW-DF2 its top was over 0.1 eV lower (about 14% of a typical barrier) in 24, and that much higher in 11. Only 10 of the lower ones were converged saddles that lead to the products, and those were at most 0.5 eV lower.", "As a test of the program alone, VASP made r²SCAN+rVV10 single points on the same structures for 1099 steps of smaller fragments without spin. Its barriers differed from our DFT code's by a mean 0.004 eV (0.6% of their mean size), and by at most 0.03."], "outcome": "The top is a saddle that was converged on DFT's forces, with a negative curvature along its mode. DFT relaxations from its two sides gave the structures before and after it. Those could stop at 0.05 eV/Å, so either may be a shelf and no true minimum.", "top_above_the_reactants_eV": {"rev-vdW-DF2": 0.8, "r²SCAN+rVV10": 0.77, "optB88-vdW": 0.85, "RPBE": 0.79, "range": "0.08 eV, 10% of their mean size (0.08 eV without RPBE)"}, "reaction_energy_eV": {"rev-vdW-DF2": -0.05, "r²SCAN+rVV10": -0.11, "optB88-vdW": -0.01, "RPBE": 0.0, "range": "0.11 eV, of values near zero (0.10 eV without RPBE)", "signs": "too near zero to tell"}, "rates": {"about": "By transition-state theory, at kT/h over the highest in free energy of the top and the two sides, with no tunnelling, diffusion or count of equivalent paths. Where two fragments meet, a constant is per site, and is to be multiplied by both coverages. The adsorbate's atoms vibrate harmonically on a rigid slab, with imaginary modes and those under 50 cm⁻¹ raised to that, which understates the entropy of what is loosely bound.", "°C": [200, 300, 400], "forward": {"rev-vdW-DF2_zero_point_change_to_the_top_eV": -0.07, "rev-vdW-DF2_prefactor_over_the_top_at_300_°C_per_s": "1.9e+13", "log10_rate_constant_per_s": {"rev-vdW-DF2": [5.4, 6.8, 7.9], "r²SCAN+rVV10": [5.7, 7.1, 8.1], "optB88-vdW": [4.8, 6.4, 7.5], "RPBE": [5.5, 6.9, 7.9], "range": [0.9, 0.7, 0.6], "range_without_RPBE": [0.9, 0.7, 0.6]}}, "backward": {"rev-vdW-DF2_zero_point_change_to_the_top_eV": 0.01, "rev-vdW-DF2_prefactor_over_the_top_at_300_°C_per_s": "6.8e+12", "log10_rate_constant_per_s": {"rev-vdW-DF2": [3.7, 5.3, 6.4], "r²SCAN+rVV10": [3.3, 5.0, 6.1], "optB88-vdW": [3.5, 5.2, 6.3], "RPBE": [4.3, 5.8, 6.8], "range": [1.0, 0.8, 0.7], "range_without_RPBE": [0.4, 0.3, 0.3]}}}, "in_rev-vdW-DF2": {"apart": {"cyclo[CH2CH2CH2CHCH2CH2CHCH]*": "C to 1 Ir (×3)", "cod*": "C to 1 Ir (×4)", "H*": "H to 1 Ir"}, "along_the_path": {"before": {"eV_against_the_top_on_the_structures_mesh": -0.34, "parting_C11–H13_Å": 1.14, "bonded": "C to 1 Ir (×3)"}, "top": {"eV_against_the_top_on_the_structures_mesh": 0.0, "parting_C11–H13_Å": 1.47, "bonded": "C to 1 Ir (×4); H to 1 Ir"}, "after": {"eV_against_the_top_on_the_structures_mesh": -0.64, "parting_C11–H13_Å": 2.46, "bonded": "C to 1 Ir (×4); H to 2 Ir"}}, "at_the_top": {"bonds_to_the_slab_Å": {"C1–Ir(s)": [2.2], "C3–Ir(s)": [2.21], "C11–Ir(s)": [2.38], "H13–Ir(s)": [1.62], "C14–Ir(s)": [2.13]}, "own_bonds_Å": {"C1–C3": 1.42, "C3–C5": 1.5, "C5–C8": 1.52, "C8–C11": 1.53, "C11–C14": 1.54, "C14–C16": 1.53, "C1–C19": 1.5, "C16–C19": 1.53}, "bader_charge_e": 0.02, "bader_charges_e": {"C1": -0.08, "C3": -0.08, "C5": 0.05, "C8": 0.05, "C11": -0.07, "C14": -0.08, "C16": 0.05, "C19": 0.04}, "work_function_eV": {"clean": 5.75, "with_it": 4.2}, "d_band_centre_of_the_bonded_atoms_when_clean_eV": -2.13, "largest_move_of_a_slab_atom_Å": 0.32, "wavenumbers_cm-1": "657i 93 95 113 144 174 212 275 320 336 353 375 423 434 531 581 619 699 720 763 787 803 841 901 938 962 985 996 1023 1048 1103 1123 1129 1185 1191 1216 1231 1258 1271 1296 1318 1336 1341 1348 1352 1381 1393 1414 1448 1457 2103 2736 2815 2840 2860 2879 2885 2898 2902 2932 2945 2958 2966", "structure_Å": "C1 0.00 0.00 2.31; H2 -1.09 0.19 2.23; C3 0.74 1.21 2.36; H4 0.08 2.10 2.28; C5 1.97 1.60 3.13; H6 1.61 2.08 4.07; H7 2.46 2.43 2.57; C8 3.02 0.56 3.50; H9 2.67 -0.05 4.34; H10 3.90 1.12 3.88; C11 3.51 -0.38 2.40; H12 4.55 -0.66 2.60; H13 3.95 0.80 1.66; C14 2.72 -1.68 2.17; H15 3.46 -2.49 2.31; C16 1.57 -2.00 3.12; H17 1.42 -3.09 3.06; H18 1.93 -1.82 4.15; C19 0.20 -1.35 2.95; H20 -0.44 -2.05 2.36; H21 -0.30 -1.30 3.94; Ir(s) 0.83 0.39 0.31; Ir(s) 3.62 0.35 0.13; Ir(s) 2.28 -1.99 0.10"}}, "run_times": ["a search for a fragment's poses with the learned potential PET-MAD (117 atoms): 341 s on 16 vCPUs (AMD EPYC).", "a search for a step's saddles with the learned potential PET-MAD (117 atoms): 830 s on 16 vCPUs (Intel Xeon).", "rev-vdW-DF2 search for a saddle and its ends in our DFT code, with the learned potential PET-MAD choosing the steps (117 atoms): 854 s on 16 vCPUs (AMD EPYC).", "rev-vdW-DF2 relaxation of a slab in our DFT code (96 atoms): 58 s on 16 vCPUs (AMD EPYC).", "rev-vdW-DF2 single point on a slab in our DFT code, with a search for lower electronic states, 3 runs (96 to 117 atoms): 37 to 623 s each on 16 vCPUs (AMD EPYC).", "r²SCAN+rVV10 single point on a slab in our DFT code, with a search for lower electronic states, 2 runs (96 to 117 atoms): 244 to 276 s each on 16 vCPUs (AMD EPYC).", "optB88-vdW single point on a slab in our DFT code, with a search for lower electronic states, 2 runs (96 to 117 atoms): 70 to 72 s each on 16 vCPUs (AMD EPYC).", "RPBE single point on a slab in our DFT code, with a search for lower electronic states, 2 runs (96 to 117 atoms): 52 to 56 s each on 16 vCPUs (AMD EPYC).", "rev-vdW-DF2 force constants of an adsorbate by finite differences in our DFT code, 4 runs (117 atoms): 599 to 900 s each on 16 vCPUs (AMD EPYC)."]}